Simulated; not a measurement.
{"formula": "Ga2TiO5", "space_group": "Cmcm", "property": "surface energy and band edges", "of": {"face": "(0 1 1)", "termination": "half a plane of O, with GaTiO at 0.52 Å beneath it as cut"}, "method": {"name": "r²SCAN on a slab, with HSE06 for the band edges that are marked so", "program": "dft", "known_error": "In our tests on ten faces, ionisation energies were on average 0.4 eV off in HSE06 and 0.8 in r²SCAN, and up to 1.1 and 1.7 too low (MgO), and seven faces' affinities 0.3 and 0.4 eV off on average, and up to 0.9 and 1.2; the surface energy is untested."}, "notes": ["The band edges are the crystal's own, and leave out the face's states in the gap.", "The cut leaves half of one plane on each side, and a face that ends in a whole plane can have very different values.", "The cut breaks 11.8 Ga–O (1.90 to 2.22 Å) and 3.9 Ti–O (2.16 Å) bonds per nm², for the two new faces together.", "The slab is bare and stoichiometric. A learned potential (PET-OMat) chose its cut and starting positions, from which r²SCAN relaxed it, with its middle held. A reconstruction may have been missed.", "The remaining notes are on the crystal's structure and ground state.", "In a wide-gap oxide of Ti, V, Nb, Ta, Mo or W, the gap in r²SCAN is typically 0 to 15% below the measured edge of absorption, by our tests."], "values": {"surface_energy_J_per_m2": 0.85, "ionisation_energy_eV": 7.33, "electron_affinity_eV": 3.94, "ionisation_energy_hse06_eV": 8.03, "electron_affinity_hse06_eV": 3.4, "gap_at_face_eV": 3.14, "filled_surface_states_above_valence_top_eV": 0.25, "tensile_surface_stress_averaged_over_directions_N_per_m": 2.7, "outer_atoms_move_out_from_slab_middle_A": {"O": -0.09}}, "structure": {"cell": {"a": 3.618, "b": 9.808, "c": 9.999}, "sites": [["Ga", "8f", 0, 0.1375, 0.0577], ["Ti", "4c", 0, 0.8217, 0.25], ["O", "4c", 0, 0.2507, 0.25], ["O", "8f", 0, 0.0459, 0.6186], ["O", "8f", 0, 0.3076, 0.5751]], "relaxed_in": "r²SCAN", "starting_structure": "a calculated one from the Materials Project", "slab": {"atoms": 80, "thickness_A": 17.5, "surface_cell": {"a": 3.62, "b": 14.01, "gamma": 90.0}}}, "ground_state": {"method": "r²SCAN", "program": "dft", "energy_above_hull_meV_per_atom": 43, "magnetic_order": "none"}, "run_times": {"this_property": ["The learned potential PET-OMat, first guess at the structure, which DFT may not use (16 atoms): 12 s on 4 vCPUs (Intel Xeon).", "The learned potential PET-OMat, screening and relaxations of candidate slabs, 4 runs: from 90 s (at most 128 atoms, 1 face) to 8.5 min (at most 128 atoms, 14 faces) on 16 vCPUs, summing to 16 min.", "r²SCAN relaxation in a fixed cell (48 atoms, 10 k-points, cell with vacuum, 6 steps): 50 s on 4 vCPUs (AMD EPYC 9R45).", "r²SCAN single point, 3 runs: from 5 s (16 atoms, 108 k-points) to 40 s (48 atoms, 12 k-points, cell with vacuum) on 4 vCPUs (Intel Xeon 6975P-C), summing to 54 s.", "r²SCAN relaxation in a fixed cell, 4 runs (cell with vacuum): from 20 s (48 atoms, 25 k-points, 5 steps) to 65 s (144 atoms, 4 k-points, 8 steps) on 16 vCPUs (AMD EPYC), summing to 2.9 min.", "r²SCAN relaxation in a fixed cell (32 atoms, 25 k-points, cell with vacuum, 7 steps): 30 s on 4 vCPUs (Intel Xeon 6975P-C).", "r²SCAN single point, 6 runs: from 7 s (16 atoms, 126 k-points) to 37 s (144 atoms, 9 k-points, cell with vacuum) on 16 vCPUs (AMD EPYC), summing to 2.5 min.", "r²SCAN single point, 3 runs (cell with vacuum): from 21 s (32 atoms, 16 k-points) to 30 s (32 atoms, 36 k-points) on 4 vCPUs, summing to 81 s.", "r²SCAN single point with band energies, 3 runs (cell with vacuum): from 31 s (48 atoms, 36 k-points, bands at 43 k-points) to 82 s (144 atoms, 9 k-points, bands at 12 k-points) on 16 vCPUs (AMD EPYC), summing to 3.0 min.", "r²SCAN single point with band energies, 2 runs (16 atoms, bands at 1 k-point): 7 s (30 k-points) and 10 s (81 k-points) on 4 vCPUs (AMD EPYC).", "HSE06 single point with band energies (16 atoms, 30 k-points, bands at 4 k-points): 10 s on 16 vCPUs (AMD EPYC).", "HSE06 single point, 3 runs (cell with vacuum): from 42 s (32 atoms, 16 k-points) to 2.7 min (96 atoms, 4 k-points) on 16 vCPUs (AMD EPYC), summing to 4.2 min.", "Together these used 8.1 vCPU-hours.", "These runs were for 3 cuts of its faces together."]}}